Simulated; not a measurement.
{"formula": "MgPdZnIn", "space_group": "Pmmm", "property": "electric field gradients and quadrupole couplings", "method": {"name": "r²SCAN", "program": "our DFT code", "known_error": "In our tests on 74 crystals, 83 quadrupole couplings of various elements lay typically 10% from the measured ones, and within 25% four times in five, though small ones can be far off."}, "notes": ["The gradients are for atoms at rest. Vzz is the tensor's principal value of largest size. A coupling is the size of eQVzz/h, for the isotope's tabulated quadrupole moment Q (Stone, IAEA, INDC(NDS)-0833, 2021).", "Spin–orbit coupling is left out, which can move the gradients at and beside In. In our tests it moved some heavy elements' by next to nothing, and Bi's in Bi₂Se₃ by over half.", "The gradient at Pd is what is left of large parts that cancel. In our repeats of gradients over 0.3 × 10²¹ V/m² that passed our other checks, our DFT code's and VASP's sizes differed by over a quarter at 3 of 36 sites of Pd and 12 of 55 of Pt."], "caution": "Some of these results are doubtful; see the notes after them.", "values": {"sites": {"Mg": {"Vzz_1e21_V_per_m2": 0.56, "asymmetry": 0.05, "isotope": "25Mg", "quadrupole_coupling_size_MHz": 2.67, "highest_NQR_line_MHz": 0.801}, "Pd": {"Vzz_1e21_V_per_m2": 1.98, "asymmetry": 0.11, "isotope": "105Pd", "quadrupole_coupling_size_MHz": 31.7, "highest_NQR_line_MHz": 9.48}, "Zn": {"Vzz_1e21_V_per_m2": 1.11, "asymmetry": 0.73, "isotope": "67Zn", "quadrupole_coupling_size_MHz": 3.27, "highest_NQR_line_MHz": 0.906}, "In": {"Vzz_1e21_V_per_m2": -5.98, "asymmetry": 0.86, "Vzz_axis": "along c", "isotope": "115In", "quadrupole_coupling_size_MHz": 112, "highest_NQR_line_MHz": 17.4}}}, "structure": {"cell": {"a": 3.701, "b": 4.269, "c": 4.334}, "sites": [["Mg", "1a", 0, 0, 0], ["Pd", "1f", 0.5, 0.5, 0], ["Zn", "1d", 0.5, 0, 0.5], ["In", "1g", 0, 0.5, 0.5]], "relaxed_in": "r²SCAN", "starting_structure": "a calculated one from the Alexandria database"}, "ground_state": {"method": "r²SCAN", "program": "our DFT code", "energy_above_hull_meV_per_atom": 115, "magnetic_order": "none"}, "notes_on_the_results": {"notes": ["By Löwdin's projections, In's p orbital along the axis of Vzz holds 1.05 electrons, and the two across it 1.00 each on average. These counts move charge from anions to cations, so they compare only between sites with like neighbours, and to about 0.03 electron. In our tests an imbalance of under 0.2 electron followed the gradient poorly.", "At Mg, Pd and Zn, a coarser mesh of k-points may change the gradient by up to a quarter, or by 0.04 × 10²¹ V/m² where it is small.", "Where the asymmetry is near 1, Vzz's sign and axis say little."]}, "run_times": {"this_property": ["Our DFT code, r²SCAN single point with electric field gradients, 2 runs (4 atoms): 19 s (5,824 k-points) and 31 s (14,364 k-points) on 16 vCPUs (Intel Xeon).", "Our DFT code, r²SCAN single point (4 atoms, 2,904 k-points): 39 s on 4 vCPUs (Intel Xeon).", "Together these used 16 vCPU-minutes."]}}